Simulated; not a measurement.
{"formula": "Ce2NpTaN6", "space_group": "P2_1/c", "property": "orbital make-up of the electronic states", "method": {"name": "r²SCAN, with Löwdin's projections of the states", "program": "our DFT code", "known_error": "In our tests on 61 crystals, our DFT code and VASP agreed within 0.05 eV on a centre and 1 point on a share nine times in ten, but another choice of orbitals often changes a share by 10 to 60% of itself, and typically moves a centre by 0.1 eV, or by 0.3 for an early metal's d and 0.7 for a metal's p."}, "notes": ["Our DFT code projects the states on free atoms' orbitals, made orthogonal by Löwdin's method, and our own script averages over energy, so counts and shares are approximate.", "A shell's centre is the mean energy of the middle 80% of its filled states, over all its element's atoms, and its marks are the means around their 10% and 90% points. Its count includes its share of the bonds, so a formally empty shell has one too.", "What a shell has below the lowest energy that is counted, as in the 2s bands of N, O and F, is left out, so its count can be short.", "Energies are from the Fermi level, and states are counted down to −12 eV. A shell may have gaps between its marks, so its centre is a mean and needn't be a level. Weight in a distant band can pull a mark far out, and the centre too.", "In reality the 5f states of Np are much changed by spin–orbit coupling and by correlation, which are left out, so their figures are only a rough guide.", "Densities of states are of both spins, and are converged to about 5%, except beside narrow peaks and in dips. Those at the Fermi level are averaged over about 0.1 eV, so beside a steep edge they take in its tail.", "The rest of the states lies in shells that aren't named, such as most elements' outer s, or in no orbital, as between the atoms. Most metals' empty p shells aren't projected on, so their neighbours' counts and shares take in part of that weight.", "The d shells of Ce and Np are wide enough to take in part of the neighbours' states, so their weight in the filled states and at the Fermi level can be too high.", "These states are calculated without spin–orbit coupling, which would split Ce 4f and Ta 5d.", "The remaining notes are on the crystal's structure and ground state.", "r²SCAN leaves the 4f electron of trivalent Ce at the Fermi level, which can make an insulator a metal. A partly filled 4f shell has several states in r²SCAN, and a calculation can end in one that is up to 0.1 eV per atom above the lowest.", "A partly filled 5f shell has several states in r²SCAN, and a calculation can end in one that is up to 0.1 eV per atom above the lowest, with another gap and another ranking of the magnetic orders. In our tests, r²SCAN's volumes for metals with moments on uranium, plutonium or americium ran from 6% too small to 15% too large.", "The ground state's moments on neptunium are the spins alone, without the orbital moments that spin–orbit coupling brings. The real moments on neptunium, and their order, may be quite different, and in many such metals they vanish.", "DFT can miss strong correlation in the 5f bands of neptunium, so the real states at the Fermi level may be quite different.", "r²SCAN can give a metal moments that are too large, or that the real one lacks, and can choose the wrong order."], "structure": {"cell": {"a": 5.724, "b": 5.791, "c": 9.953, "beta": 125.04}, "sites": [["Ce", "4e", 0.2581, 0.0429, 0.7495], ["Np", "2a", 0, 0, 0], ["Ta", "2d", 0.5, 0, 0.5], ["N", "4e", 0.1509, 0.0296, 0.255], ["N", "4e", 0.2645, 0.6996, 0.0553], ["N", "4e", 0.3526, 0.2032, 0.0535]], "relaxed_in": "r²SCAN", "starting_structure": "a calculated one from the Alexandria database"}, "values": {"filled_shells": {"Ce 5d": {"electrons_per_atom": 1.4, "centre_eV": -3.55, "lower_mark_eV": -5.1, "upper_mark_eV": -1.8}, "Ce 4f": {"electrons_per_atom": 1.0, "centre_eV": -1.2, "lower_mark_eV": -3.4, "upper_mark_eV": 0.0}, "Np 6d": {"electrons_per_atom": 1.8, "centre_eV": -4.14, "lower_mark_eV": -5.4, "upper_mark_eV": -2.5}, "Np 5f": {"electrons_per_atom": 3.7, "centre_eV": -2.1, "lower_mark_eV": -3.9, "upper_mark_eV": -1.0}, "Ta 5d": {"electrons_per_atom": 2.5, "centre_eV": -4.31, "lower_mark_eV": -5.3, "upper_mark_eV": -2.6}, "N 2p": {"electrons_per_atom": 3.8, "centre_eV": -3.22, "lower_mark_eV": -5.1, "upper_mark_eV": -1.5}}, "states_at_the_fermi_level_per_eV_per_atom": 0.66, "mean_states_per_eV_per_atom_in_ranges_from_the_fermi_level": {"−1.5 to 0 eV": 0.33, "−0.3 to 0 eV": 0.35, "0 to 0.3 eV": 0.33, "0 to 1.5 eV": 2.03}, "shares_at_the_fermi_level_percent": {"Ce 4f": 86, "Np 5f": 8, "N 2p": 2, "Ta 5d": 2, "Ce 5d": 1, "Np 6d": 1, "the rest": 1}, "states_at_the_fermi_level_per_eV_per_atom_of_its_element": {"Ce 5d": 0.028, "Ce 4f": 2.84, "Np 6d": 0.042, "Np 5f": 0.52, "Ta 5d": 0.14, "N 2p": 0.024}}, "ground_state": {"method": "r²SCAN", "program": "our DFT code", "energy_above_hull_meV_per_atom": 32, "magnetic_order": "ferromagnetic"}, "notes_on_the_results": {"notes": ["Within 1.5 eV of the Fermi level the density of states, per eV and atom and averaged over about 0.1 eV, is highest (4.62) at +1.00 eV. It stays above half of that from +0.83 to +1.33 eV. Unaveraged, it is under 0.002, as in a gap or a very light band, from about −0.93 to −0.23 eV."]}, "run_times": {"this_property": ["Our DFT code, r²SCAN single point with density of states (20 atoms, 180 k-points, 1,152-point k-mesh for the density of states, spin-polarised): 4.4 min on 16 vCPUs (Intel Xeon)."]}}